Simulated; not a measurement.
{"formula": "VCo2Ga3", "space_group": "P4/mmm", "property": "magnetic ordering temperature, exchange couplings and magnons", "method": {"name": "r²SCAN linear response, with a classical Monte Carlo", "program": "The DFT code and UppASD 6.0.2"}, "notes": ["The spins are turned slightly, with all the electrons free to relax, and the energy is mapped on E = −Σ J e·e over pairs of unit vectors, so a positive J favours parallel spins.", "The Curie–Weiss temperature is much rougher than an ordering temperature, and can have the wrong sign where couplings compete.", "A coupling's neighbours are the number of such pairs that an atom of its first site has, on average.", "The remaining notes are on the crystal's structure and ground state.", "r²SCAN puts the magnetic metals Cr, Fe and Co too low in energy beside many of their compounds, so one that has been made can seem unstable, most of all where that element is among its competing phases.", "r²SCAN can give a metal moments that are too large, or that the real one lacks, and can choose the wrong order."], "caution": "Some of these results are doubtful; see the notes after them.", "values": {"neel_temperature_K": 1050, "mean_field_temperature_K": 1510, "curie_weiss_temperature_K": -945, "model_keeps_the_order": true, "magnon_bandwidth_meV": 619, "fastest_magnon_speed_km_per_s": 190, "slowest_magnon_speed_km_per_s": 130, "mean_spins_with_what_they_induce_μB": {"V": 1.74, "Co": 0.7}, "chief_couplings": [{"pair": "V–V", "distance_Å": 2.73, "neighbours": 4, "spins": "opposed", "J_meV": -86.5}, {"pair": "V–V", "distance_Å": 3.86, "neighbours": 4, "spins": "parallel", "J_meV": -12.2}, {"pair": "V–V", "distance_Å": 5.46, "neighbours": 4, "spins": "parallel", "J_meV": 11.7}, {"pair": "Co–Co", "distance_Å": 2.73, "neighbours": 4, "spins": "opposed", "J_meV": -2.0}, {"pair": "Co–Co", "distance_Å": 3.06, "neighbours": 1, "spins": "parallel", "J_meV": 10.7}, {"pair": "Co–Co", "distance_Å": 3.86, "neighbours": 4, "spins": "parallel", "J_meV": -3.9}, {"pair": "Co–Co", "distance_Å": 4.1, "neighbours": 4, "spins": "opposed", "J_meV": -9.2}, {"pair": "V–Co", "distance_Å": 3.54, "neighbours": 2, "spins": "parallel", "J_meV": 25.4}, {"pair": "V–Co", "distance_Å": 6.6, "neighbours": 2, "spins": "parallel", "J_meV": 8.6}]}, "structure": {"cell": {"a": 2.731, "c": 10.148}, "sites": [["V", "1a", 0, 0, 0], ["Co", "2g", 0, 0, 0.3492], ["Ga", "1d", 0.5, 0.5, 0.5], ["Ga", "2h", 0.5, 0.5, 0.1945]], "relaxed_in": "r²SCAN", "starting_structure": "a calculated one from the Alexandria database"}, "ground_state": {"method": "r²SCAN", "program": "dft", "energy_above_hull_meV_per_atom": 76, "magnetic_order": "antiferromagnetic"}, "notes_on_the_results": {"notes": ["The state that began with all its spins parallel has moments of quite other sizes and reversed spins on V, and lies 45 meV per spin above this order in r²SCAN, which is far less than spins in those directions do in the model. So its spins don't follow the model, and none of these values can be relied on.", "In this calculation it is a metal.", "All of one atom's couplings add up to: V +492, Co +89.6 meV. In such a sum each counts as positive where it favours this order. The model fades them out between 12 and 24 Å, and each sum is of the faded ones, though the chief couplings are given whole. In the model, parallel spins lie 182 meV per spin above this order, with the structure held.", "In the model this order is stable against every small turn, so no spiral, canting or other order lies lower.", "Pairs with the small moments of Co carry 53% of the couplings. Such moments change their size as they turn, which the model leaves out, so the temperatures are rough.", "The magnons are from linear spin-wave theory without anisotropy. The higher magnons would be broadened by the electrons' spin flips.", "The response is on a k-mesh of 845 points, with a smearing of 0.1 eV.", "A metal's distant couplings converge slowly. In our test on 142 metals of up to 16 atoms, by the force theorem, a k-mesh 1.5 times as fine, with the couplings faded out by 36 Å, changed the mean-field temperature by a median 1%. It changed those stiffnesses and magnon speeds that we would give as values by a median 3%, and one in ten by over 14%, and it reversed the order's stability against small turns in 9 of the metals."]}, "run_times": {"this_property": ["r²SCAN single point (12 atoms, 100 k-points, spin-polarised, light settings): 11 s on 4 vCPUs (AMD EPYC).", "r²SCAN single point with exchange couplings (12 atoms, 845 k-points, spin-polarised): 12 min on 16 vCPUs (Intel Xeon).", "UppASD, classical Heisenberg Monte Carlo temperature scan with the model's ground state and spin waves (6 spins and 6,866 couplings per cell, supercells of some thousands of spins): 6.6 min on 4 vCPUs (AMD EPYC).", "Together these used 3.6 vCPU-hours."]}}